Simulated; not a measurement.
{"material": "amorphous As₂₉Ge₂₃S₂₄Se₂₄", "nominal_atomic_percent": {"As": 29.0, "Ge": 23.0, "S": 24.0, "Se": 24.0}, "how_its_cells_were_made": "A learned potential (a NEP) cooled 6 melts of about 100 atoms (starting temperature 1200 K) at 0.7 K/ps, under 0.3 GPa, and another, PET-MAD, annealed them. VASP, in r²SCAN+rVV10 without spin, then relaxed each glass's atoms and volume at 0 K. The melts were cooled under a load, which was chosen to bring six trial glasses near their measured densities. So fast a quench leaves more disorder than a real glass has, and the composition may really crystallise or unmix.", "cell": "Number 4 of 6. One cell's values scatter about the glass's.", "atoms_in_the_cell": {"As": 30, "Ge": 24, "S": 25, "Se": 25}, "structure": {"method": "A learned potential's quench, last relaxed in r²SCAN+rVV10 by our DFT code.", "cubic_cell_side_angstrom": 14.163, "positions_angstrom": {"As": [[9.29, 0.28, 13.33], [4.56, 2.48, 10.29], [0.07, 11.75, 0.57], [3.42, 0.17, 6.34], [13.63, 2.92, 10.47], [2.16, 1.04, 3.04], [13.06, 8.63, 0.77], [11.7, 3.19, 12.0], [13.15, 5.88, 6.2], [9.49, 2.55, 10.13], [11.45, 7.25, 10.81], [9.62, 10.53, 7.53], [13.55, 10.1, 12.96], [4.01, 12.44, 1.41], [13.23, 3.36, 13.98], [3.93, 12.69, 4.52], [10.99, 7.62, 1.86], [13.62, 10.32, 2.51], [0.94, 7.24, 0.76], [7.68, 5.04, 8.05], [9.44, 8.07, 6.84], [7.91, 1.66, 11.8], [12.12, 5.42, 2.18], [11.59, 0.73, 12.51], [0.9, 2.48, 12.48], [8.89, 4.94, 10.27], [6.01, 1.08, 8.71], [12.36, 1.18, 0.67], [4.6, 10.65, 5.79], [0.04, 6.51, 3.07]], "Ge": [[8.22, 5.45, 0.35], [11.63, 5.01, 4.61], [10.61, 10.25, 4.28], [7.06, 10.17, 10.25], [0.98, 13.94, 5.95], [7.27, 11.55, 3.57], [13.04, 8.06, 9.08], [7.91, 2.56, 8.24], [11.85, 11.05, 10.19], [11.95, 7.86, 6.8], [4.22, 4.88, 4.45], [6.87, 3.21, 2.71], [9.83, 2.68, 5.08], [1.57, 4.57, 3.15], [5.79, 3.1, 13.07], [0.28, 5.2, 10.94], [6.81, 10.98, 13.85], [13.61, 13.55, 8.5], [9.98, 1.93, 0.87], [2.52, 0.19, 9.63], [4.38, 9.23, 12.19], [3.08, 7.44, 6.51], [2.33, 10.74, 0.58], [5.2, 7.23, 9.56]], "S": [[11.7, 11.27, 12.43], [13.79, 10.13, 9.66], [9.0, 1.35, 6.63], [0.8, 2.68, 2.2], [1.99, 4.47, 12.23], [3.95, 7.18, 11.44], [3.46, 12.95, 8.14], [11.49, 11.13, 2.41], [2.39, 10.14, 12.59], [6.62, 5.23, 13.01], [9.12, 11.86, 4.88], [2.7, 9.57, 5.46], [0.57, 13.6, 10.43], [3.57, 5.14, 2.31], [9.94, 4.04, 0.11], [10.17, 9.69, 9.59], [9.43, 4.83, 5.29], [11.96, 2.71, 4.53], [2.24, 4.16, 5.26], [6.05, 2.11, 0.99], [5.06, 6.65, 5.37], [5.71, 9.03, 13.98], [4.36, 8.63, 8.11], [4.97, 10.73, 10.67], [0.32, 12.12, 7.06]], "Se": [[8.36, 11.26, 1.46], [8.74, 1.66, 3.09], [7.37, 5.5, 2.54], [8.39, 10.99, 12.06], [7.35, 11.17, 8.13], [0.36, 13.72, 3.68], [12.45, 10.01, 5.73], [3.82, 0.51, 11.53], [10.98, 5.51, 9.22], [9.31, 8.25, 4.43], [2.64, 0.19, 0.84], [9.45, 7.46, 14.13], [5.36, 4.98, 8.77], [5.83, 9.75, 3.85], [12.93, 6.3, 12.44], [5.67, 2.97, 4.71], [13.85, 1.36, 7.24], [6.16, 13.57, 4.19], [2.59, 2.41, 8.8], [0.86, 6.72, 9.2], [11.37, 13.12, 9.13], [7.24, 14.02, 10.34], [2.35, 8.79, 1.98], [7.4, 7.83, 10.26], [5.34, 12.79, 13.59]]}}, "density": {"method": "The volume that VASP's r²SCAN+rVV10 gave after the learned potential's quench.", "known_error": "It was about 4% under the measured density in 32 chalcogenide glasses and films.", "g_per_cm3": 3.96}, "thermal_conductivity": {"method": "Calculated by the harmonic theory of Allen and Feldman, in r²SCAN+rVV10 without spin, by our plane-wave PAW DFT code. That relaxed the cell's atoms again at its volume, to 0.003 eV/Å, and found its force constants by perturbation theory, at 300 eV and Γ. They were interpolated to 4×4×4 wavevectors, with the long-ranged forces of the Born charges. A mode's diffusivity sums its couplings to the others by the heat flux, and we gave that sum's delta function a Gaussian's standard deviation of 0.49 meV, which is four spacings of the lower half of the modes. The modes have Bose–Einstein statistics, and the structure is frozen at every temperature. Anharmonicity, the long free paths of sound waves, any electrons' heat and a film's interfaces are left out.", "known_error": "It usually reads low, and it failed its check on changes. For about 35 chalcogenide glasses and films at room temperature, it gave a median of about 0.75 of the measured value, and 0.6 to 1.15 for eight in ten. Most bulk selenides read about 0.7, as did Ge₂Sb₂Te₅, the best-measured film, while one laboratory's films and two Te-rich glasses mostly read high. It followed the changes among bulk Ge–Ga–Se glasses, but among like tellurides it did worse than assuming none. Other temperatures are unchecked, and many such glasses soften or crystallise below 600 K.", "at_300_k_w_per_m_k": 0.168, "along_x_y_and_z_at_300_k_w_per_m_k": [0.173, 0.135, 0.196], "by_temperature_w_per_m_k": {"100 K": 0.146, "150 K": 0.158, "200 K": 0.164, "250 K": 0.166, "300 K": 0.168, "400 K": 0.17, "500 K": 0.171, "600 K": 0.171}}, "dielectric_response": {"method": "Perturbation theory in r²SCAN+rVV10 by our DFT code, on one shifted k-point, with the ions' part from the harmonic modes at Γ. One soft mode can dominate that part in a cell.", "known_error": "These weren't checked against measurements, and defect levels in a quenched cell's gap can inflate them. In 99 chalcogenide cells the electronic constant was a median 6% above that of a method in VASP, and the static one 9%.", "electronic_dielectric_constant": 7.38, "static_dielectric_constant": 11.2, "mean_born_charges_e": {"As": 0.51, "Ge": 2.37, "S": -1.62, "Se": -1.26}}, "run_times": ["r²SCAN+rVV10 relaxation, perturbation theory with a field and Allen–Feldman sums in our DFT code (104 atoms): 836 s on 16 vCPUs (AMD EPYC)."]}